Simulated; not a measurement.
{"formula": "Mn3Rh4Al", "space_group": "Pmmm", "property": "relaxed structure and formation energy", "method": {"name": "r²SCAN", "program": "dft", "known_error": "On magnetic metals in our tests, it missed measured formation enthalpies by 0.08 eV per atom and volumes by 2% on average. Its competing phases and elements may have used any of our builds. Put on one zero, their energies agreed within 0.13 meV per atom in nine of ten, but about one magnetic run in fifty ended in another state."}, "notes": ["A learned potential took the relaxation's first steps, and DFT finished it. No distortion of lower symmetry was looked for, except any that an order of spins or orbitals brings, so the crystal may be unstable against one.", "The hull is built from a list of measured and predicted phases of these elements, in the same method. Most of those were relaxed by a learned potential and then loosely by DFT, which in a few left the potential's cell as it was.", "In our tests the cohesive energies of 22 transition metals missed by 0.4 eV per atom on average, and a compound carries its elements' errors in proportion.", "The states at the Fermi level are averaged over about 0.1 eV.", "A label such as Mn1 counts that element's sites, in the structure's order.", "The formation energy is relative to antiferromagnetic δ-Mn (lower in r²SCAN than its usual form), fcc Rh and fcc Al.", "Our list of phases has no other structure of this formula, so none was compared.", "r²SCAN can give a metal moments that are too large, or that the real one lacks, and can choose the wrong order.", "r²SCAN's large moments on Mn made several metals' volumes over 5% too large in our tests."], "values": {"formation_energy_eV_per_atom": -0.637, "energy_above_hull_meV_per_atom": 0, "cohesive_energy_eV_per_atom": 5.02, "band_gap_eV": 0.0, "states_at_fermi_level_per_eV_per_atom": 0.47, "unenhanced_sommerfeld_coefficient_mJ_per_K2_per_mol_of_atoms": 1.1, "density_g_per_cm3": 9.09, "volume_Å3_per_atom": 13.78, "magnetic_order": "antiferromagnetic", "kind_of_order_is_decided_in_this_method": true, "net_moment_μB_per_formula_unit": 0.0, "dimensions_of_bonding": 3, "is_polar": false, "nearest_neighbours_Å": {"Rh–Al": 2.57, "Mn–Rh": 2.61}, "neighbours": {"Mn1": "8 Rh (4 at 2.61 and 4 at 2.68 Å) and 6 Mn (4 at 3.00 and 2 at 3.04 Å)", "Mn2": "8 Rh (6 at 2.61 and 2 at 2.63 Å), 4 Mn (2 at 3.00 and 2 at 3.04 Å) and 2 Al at 3.02 Å", "Rh1": "8 Mn at 2.61 Å and 6 Rh (2 at 3.04 and 4 at 3.06 Å)", "Rh2": "4 Al at 2.61 Å, 4 Mn at 2.63 Å and 6 Rh (4 at 2.96 and 2 at 3.04 Å)", "Rh3": "2 Al at 2.57 Å, 6 Mn (4 at 2.61 and 2 at 2.68 Å) and 6 Rh (2 at 2.96, 2 at 3.04 and 2 at 3.06 Å)", "Al": "8 Rh (4 at 2.57 and 4 at 2.61 Å), 4 Mn at 3.02 Å and 2 Al at 3.04 Å"}, "lowest_mixture_of_other_formulas": [{"formula": "MnRh", "space_group": "Pm-3m", "share_of_atoms": 0.5, "formation_energy_eV_per_atom": -0.42, "structure_is_from": "the Materials Project"}, {"formula": "Rh2MnAl", "space_group": "Fm-3m", "share_of_atoms": 0.5, "formation_energy_eV_per_atom": -0.845, "structure_is_from": "the Materials Project"}], "energy_above_that_mixture_meV_per_atom": -5}, "structure": {"cell": {"a": 3.037, "b": 4.248, "c": 8.54}, "sites": [["Mn", "1a", 0, 0, 0], ["Mn", "2r", 0, 0.5, 0.2487], ["Rh", "1f", 0.5, 0.5, 0], ["Rh", "1h", 0.5, 0.5, 0.5], ["Rh", "2s", 0.5, 0, 0.2579], ["Al", "1c", 0, 0, 0.5]], "relaxed_in": "r²SCAN", "before_relaxation": {"source": "a calculated one from the Alexandria database", "space_group": "Pmmm", "cell": {"a": 3.03, "b": 4.278, "c": 8.579}, "sites": [["Mn", "1a", 0, 0, 0], ["Mn", "2r", 0, 0.5, 0.25], ["Rh", "1f", 0.5, 0.5, 0], ["Rh", "1h", 0.5, 0.5, 0.5], ["Rh", "2s", 0.5, 0, 0.2543], ["Al", "1c", 0, 0, 0.5]]}}, "run_times": {"relaxation_and_ground_state": ["The learned potential PET-OMat, first guess at the structure, which DFT may not use (8 atoms): 13 s on 4 vCPUs (AMD EPYC).", "r²SCAN single point, 9 runs (8 atoms, spin-polarised): from 9 s (80 k-points) to 28 s (420 k-points, light settings) on 4 vCPUs (AMD EPYC), summing to 2.6 min.", "r²SCAN single point, 16 runs (spin-polarised): from 8 s (8 atoms, 800 k-points) to 28 s (16 atoms, 384 k-points) on 16 vCPUs (AMD EPYC), summing to 3.9 min.", "r²SCAN relaxation, 3 runs (spin-polarised, 5 steps): from 13 s (8 atoms, 378 k-points) to 24 s (16 atoms, 162 k-points) on 16 vCPUs (AMD EPYC), summing to 60 s.", "r²SCAN single point with band energies (16 atoms, 384 k-points, bands at 212 k-points, spin-polarised): 45 s on 16 vCPUs (AMD EPYC).", "Together these used 1.7 vCPU-hours."]}}